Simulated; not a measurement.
{"material": "amorphous Si₉₄Al₆ oxynitride with 76% N", "family": "silicate glasses and oxynitrides", "design": {"base": "Si", "second": "Al", "second_percent": 6, "third": null, "third_percent": 0, "fourth": null, "fourth_percent": 0, "nitrogen": 76}, "nominal_atomic_percent": {"Al": 2.47, "N": 44.69, "O": 14.11, "Si": 38.72}, "method": "One cell of this glass, which learned potentials quenched from the melt and DFT then relaxed. One cell's values scatter about the glass's. Springs kept the hot anions from pairing. So fast a quench leaves more disorder than a real glass has, and the composition may really crystallise or unmix. VASP then calculated the cells in r²SCAN+rVV10 at one k-point, without spin. A cell counts as relaxed if no force is over 0.15 eV/Å. A learned potential proposes how the ions follow a strain or a field, and directions in which it slides are pinned. That can leave one cell's modulus a fifth too high. The moduli are Voigt's averages, an upper bound. Neighbours are counted within 1.32 times the cation's usual distance to its three nearest anions, and their means are over the cations. The mean bond length averages each kind of bond's median. The formation energy is from the elements' crystals and molecules, whose runs had their own cutoff and k-meshes, with no correction. The electrons' responses are plain r²SCAN's. The spectrum is of independent electrons on a finer mesh, with the empty bands raised by HSE06's shift. Tauc's line is fitted where α is 30,000 to 200,000 per cm, and no gap is given where it ends well below the cells' lowest transitions. The index is at 633 nm, from ε∞ in a finite field, with that spectrum's dispersion.", "check_against_measurements": {"summary": "Against measurements on dense films and bulk glasses of oxides and oxynitrides, this method's mean error, and its root-mean-square error in a change, were: density 1% low and 5% (45 cases); Young's modulus 18% low and 21% (29 cases); index 1% high and 3% (34 cases); dielectric constant κ 3% low and 37% (76 cases); Tauc gap 13% low and 23% (31 cases, and 1 with no value). Over amorphous materials of all sorts, they were 1% high and 2% for 50 bond lengths, and 1% high and 13% for 53 coordination numbers. No formation energy or thermal conductivity was compared.", "properties": {"density": {"bar": "met", "least_change_taken_as_resolved": "12%"}, "Young's modulus": {"bar": "missed, with an error in a change of 21% (23% among films), against a bar of 11% and 64% for predicting no change", "least_change_taken_as_resolved": "26%"}, "refractive index": {"bar": "missed, with an error in a change of 4.1% among films, against a bar of 3.5% and 19% for predicting no change", "least_change_taken_as_resolved": "7%"}, "dielectric constant κ": {"bar": "missed, with an error in a change of 37% (45% among films), against a bar of 15% and 90% for predicting no change", "least_change_taken_as_resolved": "45%"}, "Tauc gap": {"bar": "missed, with an error in a change of 23%, against a bar of 9% and 39% for predicting no change", "least_change_taken_as_resolved": "26%"}, "mean bond length": {"bar": "missed, with an error in a change of 2.7% among films, against a bar of 2% and 22% for predicting no change", "least_change_taken_as_resolved": "4%"}, "mean coordination number": {"bar": "missed, with an error in a change of 13% (15% among films), against a bar of 10% and 69% for predicting no change", "least_change_taken_as_resolved": "17%"}}}, "atoms_in_the_cell": {"Al": 3, "N": 43, "O": 14, "Si": 37}, "density_g_per_cm3": 2.961, "youngs_modulus_gpa": 220.655, "mean_coordination": 3.95, "mean_bond_length_angstrom": 1.73, "formation_energy_ev_per_atom": -1.46, "bulk_modulus_gpa": 154.522, "shear_modulus_gpa": 87.423, "failures": [], "structure_from_the_learned_potential": {"cubic_cell_side_angstrom": 10.308, "positions_angstrom": {"Al": [[8.579, 4.363, 1.066], [3.039, 3.376, 5.129], [1.295, 0.106, 8.883]], "N": [[2.332, 9.288, 10.043], [4.422, 5.938, 6.192], [9.355, 2.617, 1.037], [9.214, 0.588, 2.549], [4.538, 9.465, 8.294], [1.754, 1.432, 1.931], [6.284, 6.872, 1.864], [6.138, 7.349, 9.227], [7.108, 4.929, 0.07], [10.022, 9.412, 9.0], [6.476, 5.238, 7.399], [8.589, 4.647, 2.93], [2.13, 0.355, 7.241], [2.499, 1.632, 4.734], [3.903, 8.803, 5.67], [9.845, 8.471, 6.405], [6.053, 8.569, 3.948], [2.421, 7.769, 7.239], [4.235, 2.198, 2.805], [4.367, 3.756, 8.663], [0.791, 6.926, 9.681], [6.487, 8.07, 6.502], [3.34, 9.761, 3.236], [5.244, 9.31, 0.695], [2.989, 4.619, 3.494], [7.538, 9.706, 8.057], [8.955, 2.127, 8.32], [4.721, 3.122, 6.063], [1.082, 1.876, 9.593], [2.887, 3.661, 0.704], [10.107, 1.112, 5.927], [5.639, 0.425, 5.099], [7.021, 5.998, 4.633], [6.265, 1.777, 8.872], [8.18, 0.451, 0.055], [0.536, 9.296, 3.917], [0.494, 5.599, 7.516], [6.697, 3.045, 4.255], [2.037, 7.535, 2.019], [2.406, 7.13, 4.372], [8.966, 3.845, 5.832], [1.528, 3.313, 6.348], [3.724, 1.246, 10.027]], "O": [[8.508, 7.988, 3.066], [10.234, 8.905, 1.213], [7.958, 8.231, 0.477], [6.764, 1.968, 1.756], [0.242, 2.944, 3.48], [4.432, 5.686, 0.439], [0.418, 5.287, 4.749], [0.778, 5.345, 2.292], [8.538, 6.473, 8.666], [2.846, 5.675, 8.802], [5.382, 4.169, 2.115], [7.351, 1.775, 6.401], [8.279, 9.89, 4.894], [9.784, 4.424, 9.845]], "Si": [[3.281, 7.209, 5.835], [4.922, 4.452, 7.128], [6.997, 7.29, 3.354], [3.635, 3.733, 2.254], [6.15, 6.417, 6.101], [9.926, 2.664, 9.619], [2.918, 1.111, 3.223], [7.788, 4.403, 4.475], [7.655, 0.988, 8.808], [2.347, 2.016, 0.395], [5.876, 5.445, 1.123], [9.876, 9.763, 5.379], [0.13, 1.831, 2.324], [6.069, 8.67, 8.074], [3.236, 9.349, 7.144], [10.223, 4.537, 3.39], [2.095, 6.07, 3.055], [9.073, 8.991, 7.711], [9.038, 9.317, 0.039], [0.3, 4.498, 6.196], [8.188, 1.344, 1.416], [5.984, 2.06, 5.55], [4.783, 2.178, 9.113], [9.573, 9.192, 2.798], [1.723, 6.64, 8.205], [3.555, 4.694, 9.805], [6.803, 9.372, 5.289], [6.289, 8.077, 0.529], [4.035, 9.772, 9.982], [4.64, 9.503, 4.327], [9.976, 5.838, 8.967], [2.085, 8.565, 3.451], [7.011, 5.904, 8.904], [1.428, 8.072, 0.516], [5.863, 2.692, 2.849], [8.894, 2.25, 6.546], [1.498, 1.559, 6.116]]}}, "structure_relaxed_by_dft": {"cubic_cell_side_angstrom": 10.296, "positions_angstrom": {"Al": [[8.565, 4.357, 1.064], [3.036, 3.38, 5.116], [1.292, 0.098, 8.876]], "N": [[2.334, 9.273, 10.038], [4.406, 5.925, 6.186], [9.349, 2.611, 1.036], [9.202, 0.58, 2.545], [4.535, 9.459, 8.286], [1.753, 1.424, 1.931], [6.285, 6.862, 1.864], [6.133, 7.342, 9.221], [7.091, 4.914, 0.066], [10.01, 9.408, 8.98], [6.462, 5.23, 7.392], [8.566, 4.646, 2.924], [2.131, 0.358, 7.236], [2.494, 1.625, 4.731], [3.901, 8.793, 5.662], [9.83, 8.44, 6.394], [6.06, 8.56, 3.941], [2.422, 7.77, 7.234], [4.228, 2.192, 2.8], [4.352, 3.757, 8.661], [0.781, 6.922, 9.672], [6.478, 8.054, 6.494], [3.343, 9.739, 3.228], [5.259, 9.323, 0.691], [2.977, 4.601, 3.502], [7.523, 9.7, 8.025], [8.942, 2.13, 8.31], [4.707, 3.109, 6.064], [1.08, 1.866, 9.581], [2.881, 3.657, 0.706], [10.1, 1.11, 5.929], [5.646, 0.427, 5.079], [7.013, 5.995, 4.632], [6.25, 1.792, 8.825], [8.167, 0.461, 0.045], [0.543, 9.295, 3.914], [0.5, 5.602, 7.503], [6.688, 3.04, 4.26], [2.01, 7.515, 2.025], [2.414, 7.117, 4.365], [8.956, 3.847, 5.824], [1.522, 3.319, 6.333], [3.722, 1.243, 10.022]], "O": [[8.514, 7.958, 3.061], [10.23, 8.908, 1.209], [7.954, 8.234, 0.48], [6.762, 1.976, 1.756], [0.233, 2.938, 3.481], [4.418, 5.689, 0.453], [0.42, 5.291, 4.729], [0.776, 5.321, 2.274], [8.53, 6.463, 8.649], [2.859, 5.696, 8.794], [5.377, 4.171, 2.123], [7.351, 1.762, 6.391], [8.28, 9.874, 4.875], [9.772, 4.41, 9.82]], "Si": [[3.276, 7.203, 5.83], [4.91, 4.443, 7.125], [6.999, 7.273, 3.356], [3.628, 3.728, 2.255], [6.137, 6.408, 6.093], [9.913, 2.654, 9.609], [2.917, 1.1, 3.224], [7.775, 4.398, 4.477], [7.638, 0.992, 8.783], [2.343, 2.012, 0.396], [5.866, 5.441, 1.123], [9.872, 9.744, 5.38], [0.132, 1.819, 2.332], [6.059, 8.661, 8.066], [3.24, 9.344, 7.134], [10.196, 4.53, 3.378], [2.078, 6.05, 3.063], [9.059, 8.978, 7.693], [9.031, 9.317, 0.033], [0.297, 4.504, 6.183], [8.179, 1.337, 1.414], [5.978, 2.055, 5.554], [4.773, 2.178, 9.104], [9.563, 9.176, 2.802], [1.719, 6.649, 8.202], [3.543, 4.699, 9.801], [6.805, 9.361, 5.289], [6.286, 8.071, 0.532], [4.035, 9.763, 9.974], [4.645, 9.485, 4.317], [9.967, 5.83, 8.952], [2.082, 8.55, 3.453], [7.001, 5.894, 8.892], [1.425, 8.061, 0.52], [5.855, 2.684, 2.855], [8.89, 2.249, 6.538], [1.5, 1.561, 6.116]]}}, "run_times": ["melt and quench on the learned potential PET-MAD-S 1.6 (with VASP's single points, to correct its pressure), 6 runs (97 to 102 atoms): 5,215 to 6,561 s each on 4 vCPUs (AMD EPYC).", "r²SCAN+rVV10 relaxation in VASP, 6 runs (97 to 102 atoms): 167 to 459 s each on 16 vCPUs (AMD EPYC, Intel Xeon).", "r²SCAN response to a field in VASP, 4 runs (97 to 102 atoms): 626 to 934 s each on 16 vCPUs (AMD EPYC).", "r²SCAN+rVV10 force constants in VASP, 4 runs (97 to 102 atoms): 325 to 618 s each on 16 vCPUs (AMD EPYC, Intel Xeon).", "r²SCAN+rVV10 elastic constants in VASP, 6 runs (97 to 102 atoms): 709 to 820 s each on 16 vCPUs (AMD EPYC, Intel Xeon).", "HSE06 levels in VASP, 4 runs (97 to 102 atoms): 79 to 113 s each on 16 vCPUs (AMD EPYC).", "r²SCAN optical spectrum in VASP, 4 runs (97 to 102 atoms): 304 to 622 s each on 16 vCPUs (AMD EPYC, Intel Xeon)."]}